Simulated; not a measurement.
{"formula": "NiAs2O6", "space_group": "P-31m", "property": "surface energy and band edges", "of": {"face": "(0 0 0 1)", "termination": "half a plane of Ni, with 3 O at 1.22 Å beneath it as cut"}, "method": {"name": "r²SCAN+U (U = 2.4 eV on Ni) on a slab", "program": "dft", "known_error": "Magnets with a gap are untested, and on ten faces of other crystals ionisation energies were on average 0.8 eV too low in r²SCAN and 0.4 eV off in HSE06, and up to 1.7 and 1.1 too low. No slab in those tests had a U."}, "notes": ["The slab was started in the crystal's magnetic order, and no other was tried at the face.", "The band edges are the crystal's own, and leave out the face's states in the gap.", "The moments are sizes, for each element's outermost atoms, however deep those lie. Each is within a sphere whose radius is about 0.4 of its atom's shortest bond, so a change in that bond at the face changes the value by that alone.", "The cut leaves half of one plane on each side, and a face that ends in a whole plane can have very different values.", "The cut breaks 15.2 Ni–O (2.11 Å) bonds per nm², for the two new faces together.", "With a U, the d or f electrons at a face may have several states, and no other was sought.", "The slab is bare and stoichiometric. A learned potential (PET-OMat) chose its cut and starting positions, from which r²SCAN+U relaxed it, with its middle held. A reconstruction may have been missed.", "The remaining notes are on the crystal's structure and ground state.", "In our tests on oxides of divalent Mn or Ni, the gap in r²SCAN with a U was mostly too narrow, by up to 1.8 eV.", "r²SCAN+U can choose the wrong magnetic order, or give one to a crystal that really has none."], "values": {"surface_energy_J_per_m2": 0.94, "ionisation_energy_eV": 6.95, "electron_affinity_eV": 3.54, "gap_at_face_eV": 2.79, "empty_surface_states_below_conduction_bottom_eV": 0.62, "tensile_surface_stress_averaged_over_directions_N_per_m": -2.3, "outer_atoms_move_out_from_slab_middle_A": {"Ni": -0.58}, "moment_within_spheres_of_topmost_atoms_μB": {"Ni": 1.61}, "their_moment_within_spheres_in_the_crystal_μB": {"Ni": 1.75}}, "structure": {"cell": {"a": 4.774, "c": 4.449}, "sites": [["Ni", "1a", 0, 0, 0], ["As", "2d", "1/3", "2/3", 0.5], ["O", "6k", 0.3621, 0, 0.2737]], "relaxed_in": "r²SCAN+U (U = 2.4 eV on Ni)", "starting_structure": "a calculated one from the Materials Project", "slab": {"atoms": 108, "thickness_A": 26.7, "surface_cell": {"a": 4.77, "b": 8.27, "gamma": 90.0}}}, "ground_state": {"method": "r²SCAN+U", "program": "dft", "energy_above_hull_meV_per_atom": 0, "magnetic_order": "antiferromagnetic"}, "notes_on_the_results": {"notes": ["A calculation of the band edges in HSE06 failed."]}, "run_times": {"this_property": ["The learned potential PET-OMat, first guess at the structure, which DFT may not use (18 atoms): 7 s on 4 vCPUs (Intel Xeon).", "The learned potential PET-OMat, screening and relaxations of candidate slabs, 4 runs: from 1.7 min (at most 96 atoms, 1 face) to 6.8 min (at most 96 atoms, 7 faces) on 16 vCPUs, summing to 17 min.", "r²SCAN+U relaxation in a fixed cell, 6 runs (spin-polarised, cell with vacuum): from 76 s (72 atoms, 8 k-points, 5 steps) to 3.0 min (162 atoms, 4 k-points, 5 steps) on 16 vCPUs, summing to 13 min.", "r²SCAN+U single point, 11 runs (spin-polarised): from 12 s (36 atoms, 45 k-points) to 3.8 min (162 atoms, 10 k-points, cell with vacuum) on 16 vCPUs, summing to 15 min.", "r²SCAN+U single point (18 atoms, 80 k-points, spin-polarised): 23 s on 4 vCPUs (AMD EPYC).", "r²SCAN+U single point with band energies, 3 runs (spin-polarised, cell with vacuum): from 3.2 min (108 atoms, 15 k-points, bands at 22 k-points) to 7.1 min (162 atoms, 10 k-points, bands at 14 k-points) on 16 vCPUs (AMD EPYC), summing to 14 min.", "r²SCAN+U single point with band energies, 2 runs (18 atoms, 48 k-points, bands at 1 k-point, spin-polarised): 8 s each on 4 vCPUs (AMD EPYC).", "HSE06 single point with band energies (18 atoms, 48 k-points, bands at 2 k-points, spin-polarised): 41 s on 16 vCPUs (AMD EPYC).", "HSE06 single point (108 atoms, 3 k-points, spin-polarised, cell with vacuum): 1.9 h on 32 vCPUs (AMD EPYC).", "HSE06 single point (72 atoms, 3 k-points, spin-polarised, cell with vacuum): 43 min on 16 vCPUs (AMD EPYC).", "HSE06 single point, unfinished (72 atoms, 6 k-points, spin-polarised, cell with vacuum): 5.0 h on 16 vCPUs (AMD EPYC).", "Together these used 167 vCPU-hours.", "These runs were for 3 cuts of its faces together."]}}